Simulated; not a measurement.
{"formula": "BaTi8O16", "space_group": "P-1", "property": "electronic permittivity and Born charges", "method": {"name": "HSE06 perturbation theory, with the ions held, on the structure from r²SCAN+U (U = 1.4 eV on Ti), in its magnetic order", "program": "dft", "known_error": "In our tests of HSE06 on 15 magnetic insulators, beside four in which it gave no value or didn't finish, the electronic permittivity was typically 6% from the measured one, and no crystal's mean error was much over 10%, except in two compounds of Eu, whose values were 20 and 51% too high."}, "notes": ["The indices and the reflectance, at normal incidence, hold well below the gap and above the vibrations, and the polarisability is by Clausius and Mossotti's relation. A single permittivity is a mean over directions, and the single index and the reflectance follow from the mean electronic permittivity. The principal indices are listed lowest first, and the birefringence is their spread.", "Tensors have x along a and y in the plane of a and b, and a Born tensor is that of the atom at its site's listed position, with a row for each direction of the field. An element's sites are numbered in the structure's order.", "The structure's stability wasn't tested in HSE06.", "The remaining notes are on the crystal's structure and ground state.", "r²SCAN+U can choose the wrong magnetic order, or give one to a crystal that really has none.", "A U can give moments to a compound with one d electron that really has none, as it does the metal SrVO₃, and VO₂, whose ions really pair."], "caution": "Some of these results are doubtful; see the notes after them.", "structure": {"cell": {"a": 5.961, "b": 7.241, "c": 7.427, "alpha": 89.74, "beta": 78.45, "gamma": 78.26}, "sites": [["Ba", "1a", 0, 0, 0], ["Ti", "2i", 0.0716, 0.5082, 0.1797], ["Ti", "2i", 0.17, 0.808, 0.5109], ["Ti", "2i", 0.3415, 0.1812, 0.4618], ["Ti", "2i", 0.4178, 0.4886, 0.8203], ["O", "2i", 0.0258, 0.2996, 0.6168], ["O", "2i", 0.1482, 0.0382, 0.3587], ["O", "2i", 0.1517, 0.6478, 0.7161], ["O", "2i", 0.1612, 0.3508, 0.9505], ["O", "2i", 0.3135, 0.6408, 0.0531], ["O", "2i", 0.3288, 0.3662, 0.2882], ["O", "2i", 0.3478, 0.9585, 0.6391], ["O", "2i", 0.4812, 0.6964, 0.3904]], "relaxed_in": "r²SCAN+U (U = 1.4 eV on Ti)", "starting_structure": "a calculated one from the Alexandria database"}, "values": {"electronic_permittivity": 5.48, "refractive_index": 2.34, "principal_refractive_indices": [2.072, 2.253, 2.661], "birefringence": 0.589, "reflectance_below_the_gap": 0.161, "electronic_polarisability_Å3_per_formula_unit": 43.9, "electronic_permittivity_tensor": [[7.08, -0.08, 0.03], [-0.08, 4.59, -0.38], [0.03, -0.38, 4.78]], "born_charges_e": [{"site": "Ba", "mean": 2.9, "tensor": [[2.02, 0.08, 0], [0.01, 3.47, 0.09], [0.03, 0.06, 3.2]]}, {"site": "Ti1", "mean": 5.98, "tensor": [[7.49, 0.28, -0.12], [0.02, 4.05, -0.06], [0.11, 0.02, 6.4]]}, {"site": "Ti2", "mean": 5.53, "tensor": [[6.93, 0.1, -0.25], [-0.05, 5.58, -0.76], [0.19, -0.73, 4.1]]}, {"site": "Ti3", "mean": 5.32, "tensor": [[6.41, -0.18, 0.07], [0.04, 5.88, -0.85], [-0.1, -0.99, 3.67]]}, {"site": "Ti4", "mean": 3.17, "tensor": [[2.08, -0.28, 0.1], [0.12, 2.64, 0.52], [-0.17, 1.09, 4.78]]}, {"site": "O1", "mean": -2.98, "tensor": [[-3.46, -0.47, -0.43], [-0.04, -2.47, -1.56], [-0.27, -1.58, -3.01]]}, {"site": "O2", "mean": -2.72, "tensor": [[-3.33, -0.15, -0.16], [-0.16, -3.28, 0.24], [-0.16, 0.32, -1.55]]}, {"site": "O3", "mean": -2.27, "tensor": [[-1.36, 0.17, 0.26], [-0.49, -2.58, 1.52], [0.48, 1.64, -2.86]]}, {"site": "O4", "mean": -2.0, "tensor": [[-1.19, -0.35, 0.53], [-0.08, -1.72, 0.12], [-0.28, -0.18, -3.11]]}, {"site": "O5", "mean": -2.88, "tensor": [[-3.96, 0.14, -0.77], [0.01, -1.59, 0.24], [0.25, -0.29, -3.09]]}, {"site": "O6", "mean": -3.2, "tensor": [[-3.82, -0.13, -0.05], [0.42, -3.03, 1.86], [-0.4, 1.84, -2.74]]}, {"site": "O7", "mean": -2.63, "tensor": [[-3.41, 0.25, 0.2], [0.17, -2.89, 0.17], [0.16, 0.22, -1.58]]}, {"site": "O8", "mean": -2.77, "tensor": [[-3.39, 0.58, 0.63], [0.03, -2.31, -1.49], [0.18, -1.4, -2.61]]}]}, "ground_state": {"method": "r²SCAN+U", "program": "dft", "energy_above_hull_meV_per_atom": 3, "magnetic_order": "antiferromagnetic"}, "notes_on_the_results": {"notes": ["Where the gap without exact exchange is narrow or closed, as it is here, HSE06's electronic permittivity can be far off."]}, "run_times": {"this_property": ["HSE06 single point (50 atoms, 18 k-points, spin-polarised): 54 min on 16 vCPUs (AMD EPYC).", "HSE06 DFPT permittivity and Born charges with their ground state (50 atoms, 18 k-points, further k-points of its own for the field's response, spin-polarised): 39 min on 32 vCPUs (Intel Xeon).", "Together these used 35 vCPU-hours."]}}